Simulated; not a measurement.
{"formula": "LaMn6Ge6", "space_group": "Amm2", "property": "altermagnetism and spin splitting", "method": {"name": "r²SCAN", "program": "dft", "known_error": "Its classing of a given order agreed with a second analysis for all 137 antiferromagnets in our tests, so it is as sure as the calculated order and structure."}, "notes": ["The remaining notes are on the crystal's structure and ground state.", "r²SCAN can give a metal moments that are too large, or that the real one lacks, and can choose the wrong order.", "r²SCAN's large moments on Mn made several metals' volumes over 5% too large in our tests."], "caution": "The crystal's structure or ground state is in some doubt; see the notes after the results.", "structure": {"cell": {"a": 8.202, "b": 5.526, "c": 9.531}, "sites": [["La", "2a", 0, 0, 0], ["Mn", "4c", 0.2612, 0, 0.4984], ["Mn", "8f", 0.2511, 0.25, 0.2497], ["Ge", "2a", 0, 0, 0.335], ["Ge", "2a", 0, 0, 0.6622], ["Ge", "2b", 0.5, 0, 0.3217], ["Ge", "2b", 0.5, 0, 0.6739], ["Ge", "4c", 0.3512, 0, 0.0041]], "relaxed_in": "r²SCAN", "starting_structure": "a calculated one, made by putting other elements into a structure from the Materials Project or the Crystallography Open Database and relaxing it with the learned potential PET-OMat"}, "values": {"is_altermagnet": false, "largest_spin_moment_within_a_sphere_μB": 3.54}, "ground_state": {"method": "r²SCAN", "program": "dft", "energy_above_hull_meV_per_atom": 102, "magnetic_order": "antiferromagnetic"}, "notes_on_the_results": {"notes": ["In the calculated order, spins are opposed in all of the Mn1–Mn2 pairs at 2.74 Å and in none of the Mn2–Mn2 pairs at 2.76 Å. An element's sites are numbered as they come in the structure. The real crystal's pattern can be another.", "It isn't an altermagnet, since a translation takes one spin's atoms to the other's, which makes the two spins' bands the same at every k-point. None of the orders that were searched is one.", "The remaining notes are on the crystal's structure and ground state.", "The crystal's structure is within 0.1 Å of space group Cmmm.", "The crystal's relaxation began in space group P6/mmm with 13 atoms in the primitive cell, and didn't keep that symmetry.", "Against the structure on which the magnetic orders were first compared, the lowest one's relaxation strains the crystal by up to 2.2% and shifts atoms by up to 0.11 Å."]}}